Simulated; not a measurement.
{"material": "amorphous La₀.₇B₀.₃O₁.₅ on Si", "family": "amorphous insulators on silicon, germanium and other cubic channels", "design": {"channel": "Si", "host": "La", "guest": "B", "share": 0.3, "nitrogen": 0}, "what": "one cell of amorphous La₀.₇B₀.₃O₁.₅", "formula": "La28B12O60", "method": "Quenched from the melt with the learned potential PET-MAD, which also gave the vibrations, and relaxed with its cell in r²SCAN (our DFT code). The gap with vibrations is from one snapshot, so its difference from the gap at rest is noisy. A gap is at Γ. It passes over one filled level for every 20 anions, and up to as many empty ones that are spread over fewer than ten atoms. The optical permittivity is from r²SCAN in VASP.", "check_against_measurements": {"summary": "This method failed its check, against internal photoemission from one group on 12 channels and photoemission from seven groups on silicon. Between channels, a change in the insulator's conduction edge over the channel's valence edge was 0.68 eV off (root mean square), where 0.5 was allowed and predicting no change gives 0.70. A change of insulator was 0.69 eV off for electrons, against 0.64, and 0.87 for holes, against 0.92. Without silica, both were about twice as far off as predicting no change. Against internal photoemission, the conduction edges of insulators other than silica lay 0.5 eV too low on silicon, on average, and 0.5 eV too high on germanium. Barriers for holes were 0.7 eV too high on average, and Al₂O₃'s and HfO₂'s on silicon 0.9 to 2.3 eV too high. Nine of the alloy channels weren't compared, SiGe among them. The channel's gap, which the barrier for electrons subtracts, is unchecked, as are the density, the permittivity and the bonds.", "properties": {}}, "caveats": ["By our own rule, a cell is partly crystallised if its cations' strongest Bragg peak is over half a perfect crystal's. Glassy ones have 0.15 to 0.4 of it, and some lie between.", "The hybrid's gaps of these glasses can miss those of real films by about 2 eV either way. Silica's is 9.9 eV against a measured 8.9 (Afanas'ev and Stesmans, 2000)."], "quench_ps": 13.8, "partly_crystallised": false, "density_g_cm3": 5.464, "optical_permittivity_zz": 3.714, "gap_ev": {"r2scan": 4.296, "hse06": 5.377, "dielectric_dependent_pbe0": 6.291, "dielectric_dependent_pbe0_with_vibrations": 6.082}, "cations": {"B": {"anions_around": 3.0, "median_bond_angstrom": 1.374}, "La": {"anions_around": 7.357, "median_bond_angstrom": 2.519}}, "largest_force_left_ev_angstrom": 0.048, "structure_from_learned_potential": {"lattice_angstrom": [[11.442, 0.0, 0.0], [0.0, 11.442, 0.0], [0.0, 0.0, 11.442]], "sites_fractional": [["O", 0.1502, 0.8791, 0.9416], ["La", 0.3769, 0.2066, 0.1784], ["O", 0.5455, 0.6101, 0.0367], ["O", 0.857, 0.6016, 0.2227], ["La", 0.7556, 0.2645, 0.266], ["La", 0.7773, 0.5163, 0.5027], ["O", 0.1632, 0.9565, 0.2818], ["La", 0.426, 0.7112, 0.4674], ["O", 0.7616, 0.3272, 0.6071], ["O", 0.9, 0.1582, 0.1], ["B", 0.9001, 0.8762, 0.5412], ["O", 0.6114, 0.0711, 0.8887], ["La", 0.6694, 0.9194, 0.4314], ["O", 0.9298, 0.3579, 0.1541], ["O", 0.0613, 0.608, 0.2324], ["B", 0.2832, 0.0819, 0.938], ["B", 0.0477, 0.8251, 0.9105], ["La", 0.2707, 0.547, 0.1909], ["O", 0.6348, 0.4546, 0.2198], ["La", 0.122, 0.7112, 0.4302], ["O", 0.8052, 0.833, 0.6013], ["O", 0.6279, 0.8221, 0.7839], ["La", 0.9532, 0.5445, 0.0339], ["B", 0.1272, 0.1956, 0.5293], ["O", 0.6409, 0.1048, 0.6936], ["O", 0.1054, 0.0897, 0.5783], ["O", 0.3807, 0.3485, 0.0258], ["O", 0.5936, 0.4082, 0.4193], ["O", 0.9727, 0.5735, 0.5366], ["La", 0.3487, 0.3752, 0.4424], ["La", 0.5814, 0.2437, 0.5545], ["O", 0.001, 0.2883, 0.9715], ["B", 0.561, 0.4598, 0.3139], ["O", 0.5862, 0.2124, 0.1299], ["O", 0.95, 0.763, 0.3199], ["O", 0.8942, 0.1354, 0.7815], ["O", 0.2342, 0.1105, 0.8233], ["O", 0.8805, 0.9652, 0.4634], ["O", 0.2571, 0.8453, 0.5137], ["La", 0.2865, 0.8807, 0.1425], ["La", 0.4733, 0.9445, 0.7518], ["B", 0.8471, 0.8515, 0.0279], ["B", 0.2847, 0.1646, 0.7171], ["O", 0.217, 0.1289, 0.0269], ["O", 0.3933, 0.5199, 0.6029], ["O", 0.9792, 0.884, 0.8252], ["La", 0.946, 0.6772, 0.7117], ["O", 0.9551, 0.8827, 0.0718], ["La", 0.2392, 0.6698, 0.8704], ["La", 0.6597, 0.6381, 0.8496], ["O", 0.017, 0.4736, 0.7933], ["O", 0.7011, 0.1426, 0.4341], ["O", 0.4527, 0.5135, 0.3099], ["O", 0.6316, 0.2721, 0.8264], ["O", 0.0335, 0.7059, 0.917], ["O", 0.147, 0.6769, 0.6814], ["O", 0.1937, 0.5091, 0.428], ["La", 0.6776, 0.6951, 0.1987], ["B", 0.9542, 0.6604, 0.2589], ["O", 0.514, 0.8083, 0.0863], ["O", 0.4404, 0.2041, 0.3923], ["O", 0.3061, 0.7264, 0.2997], ["B", 0.6275, 0.156, 0.8071], ["O", 0.2523, 0.352, 0.2504], ["O", 0.2636, 0.2784, 0.7015], ["La", 0.5998, 0.0037, 0.0881], ["O", 0.381, 0.0202, 0.9535], ["B", 0.4066, 0.5092, 0.723], ["La", 0.2099, 0.3467, 0.9187], ["O", 0.1621, 0.5117, 0.0164], ["La", 0.5763, 0.3855, 0.0066], ["O", 0.7807, 0.557, 0.7086], ["O", 0.7673, 0.4716, 0.951], ["O", 0.351, 0.6885, 0.0465], ["La", 0.1695, 0.9097, 0.6798], ["O", 0.2066, 0.2124, 0.4423], ["O", 0.509, 0.5206, 0.7814], ["La", 0.8431, 0.3573, 0.794], ["O", 0.3319, 0.8175, 0.7668], ["La", 0.144, 0.4715, 0.6349], ["O", 0.0084, 0.8351, 0.5658], ["O", 0.9499, 0.1698, 0.3426], ["O", 0.6185, 0.715, 0.3955], ["O", 0.4897, 0.9095, 0.518], ["O", 0.0536, 0.2921, 0.5519], ["La", 0.8835, 0.1703, 0.5384], ["La", 0.0497, 0.3574, 0.3366], ["La", 0.7773, 0.9582, 0.7807], ["B", 0.4702, 0.7021, 0.0531], ["O", 0.3037, 0.4926, 0.7887], ["B", 0.944, 0.2681, 0.0765], ["O", 0.35, 0.0923, 0.6486], ["O", 0.8568, 0.3776, 0.3925], ["O", 0.7115, 0.908, 0.2336], ["O", 0.4146, 0.0069, 0.2269], ["La", 0.0066, 0.0716, 0.941], ["La", 0.3216, 0.025, 0.4271], ["O", 0.8054, 0.7384, 0.0175], ["La", 0.9661, 0.9797, 0.2652], ["O", 0.7826, 0.9441, 0.9833]]}, "structure_after_r2scan": {"lattice_angstrom": [[11.67, 0.029, -0.097], [0.029, 11.263, 0.027], [-0.097, 0.027, 11.514]], "sites_fractional": [["O", 0.1442, 0.8781, 0.9398], ["La", 0.3829, 0.2116, 0.1844], ["O", 0.5474, 0.6122, 0.0334], ["O", 0.8621, 0.6064, 0.2127], ["La", 0.7619, 0.27, 0.26], ["La", 0.7802, 0.5212, 0.5002], ["O", 0.165, 0.9585, 0.2806], ["La", 0.4295, 0.7123, 0.4607], ["O", 0.7674, 0.3284, 0.6026], ["O", 0.9078, 0.1559, 0.103], ["B", 0.8996, 0.8773, 0.538], ["O", 0.6039, 0.071, 0.8834], ["La", 0.6684, 0.9209, 0.4255], ["O", 0.9373, 0.3582, 0.1556], ["O", 0.0622, 0.5993, 0.238], ["B", 0.2819, 0.0778, 0.9438], ["B", 0.0443, 0.8225, 0.907], ["La", 0.2704, 0.5462, 0.191], ["O", 0.6336, 0.4579, 0.2193], ["La", 0.1227, 0.7116, 0.4326], ["O", 0.8072, 0.8363, 0.5994], ["O", 0.6255, 0.8212, 0.7807], ["La", 0.9541, 0.5413, 0.0309], ["B", 0.1266, 0.1968, 0.5331], ["O", 0.6351, 0.1033, 0.6899], ["O", 0.1005, 0.0884, 0.5771], ["O", 0.3804, 0.3519, 0.03], ["O", 0.5976, 0.4176, 0.4193], ["O", 0.9739, 0.5727, 0.5355], ["La", 0.3497, 0.3779, 0.4476], ["La", 0.5917, 0.2486, 0.5464], ["O", 0.0052, 0.2879, 0.975], ["B", 0.5615, 0.4625, 0.3119], ["O", 0.588, 0.2137, 0.1272], ["O", 0.9566, 0.7631, 0.3169], ["O", 0.8908, 0.1342, 0.7828], ["O", 0.2271, 0.1107, 0.8332], ["O", 0.8784, 0.9634, 0.4559], ["O", 0.2576, 0.8444, 0.5165], ["La", 0.2893, 0.8858, 0.1424], ["La", 0.4701, 0.9433, 0.7534], ["B", 0.8444, 0.855, 0.0238], ["B", 0.2748, 0.1599, 0.7253], ["O", 0.2224, 0.1231, 0.0358], ["O", 0.3982, 0.5124, 0.6119], ["O", 0.9743, 0.8821, 0.8236], ["La", 0.9465, 0.6766, 0.71], ["O", 0.9505, 0.8817, 0.0712], ["La", 0.2372, 0.6699, 0.8745], ["La", 0.6593, 0.6356, 0.8475], ["O", 0.0145, 0.4712, 0.7929], ["O", 0.7054, 0.1466, 0.4252], ["O", 0.451, 0.5076, 0.3051], ["O", 0.6321, 0.2736, 0.8206], ["O", 0.0316, 0.7021, 0.9155], ["O", 0.1451, 0.679, 0.6856], ["O", 0.197, 0.5112, 0.4378], ["La", 0.6811, 0.6951, 0.1931], ["B", 0.9586, 0.6593, 0.256], ["O", 0.5133, 0.8101, 0.0886], ["O", 0.4404, 0.2047, 0.3992], ["O", 0.307, 0.7279, 0.3002], ["B", 0.6232, 0.1561, 0.8015], ["O", 0.2504, 0.3513, 0.2552], ["O", 0.2558, 0.2758, 0.7085], ["La", 0.5993, 0.0047, 0.0823], ["O", 0.3795, 0.0156, 0.9534], ["B", 0.4072, 0.5037, 0.7319], ["La", 0.2109, 0.3428, 0.9236], ["O", 0.1619, 0.5115, 0.0177], ["La", 0.5723, 0.3855, 0.9996], ["O", 0.7792, 0.5607, 0.7062], ["O", 0.7676, 0.4679, 0.9503], ["O", 0.3542, 0.6875, 0.0481], ["La", 0.169, 0.9078, 0.6807], ["O", 0.2098, 0.2162, 0.4538], ["O", 0.507, 0.5106, 0.7944], ["La", 0.8409, 0.3553, 0.7926], ["O", 0.3314, 0.8166, 0.7733], ["La", 0.1441, 0.4692, 0.6409], ["O", 0.0068, 0.8372, 0.5644], ["O", 0.9556, 0.1724, 0.3432], ["O", 0.6215, 0.7131, 0.3892], ["O", 0.4888, 0.9074, 0.5087], ["O", 0.0529, 0.2943, 0.5524], ["La", 0.8882, 0.1701, 0.5319], ["La", 0.052, 0.3644, 0.341], ["La", 0.7733, 0.9583, 0.7779], ["B", 0.4711, 0.7028, 0.0533], ["O", 0.3041, 0.4915, 0.7934], ["B", 0.9512, 0.2669, 0.0795], ["O", 0.3324, 0.0817, 0.6576], ["O", 0.8575, 0.3826, 0.3877], ["O", 0.7083, 0.9086, 0.2299], ["O", 0.4133, 0.0095, 0.229], ["La", 0.0032, 0.0689, 0.9406], ["La", 0.3183, 0.0252, 0.4282], ["O", 0.8002, 0.742, 0.0086], ["La", 0.9707, 0.9805, 0.264], ["O", 0.7835, 0.9525, 0.9803]]}, "run_times": ["r²SCAN and HSE06 on the channel's crystal in our DFT code (8 atoms): 26 s on 16 vCPUs (Intel Xeon).", "melt, quench and vibrations of the glass with PET-MAD, 6 runs (100 atoms): 1,218 to 2,133 s each on 4 vCPUs (AMD EPYC, Intel Xeon).", "r²SCAN relaxation of the glass in our DFT code, 6 runs (100 atoms): 133 to 934 s each on 16 vCPUs (AMD EPYC, Intel Xeon).", "levels of the glass in our DFT code, once with HSE06 and twice with dielectric-dependent PBE0, 6 runs (100 atoms): 219 to 405 s each on 16 vCPUs (AMD EPYC, Intel Xeon).", "melt and quench of the insulator on the channel with PET-MAD, 10 runs (214 atoms): 681 to 6,609 s each on 16 vCPUs (AMD EPYC, Intel Xeon).", "r²SCAN relaxation of the stack in our DFT code, 10 runs (214 atoms): 120 to 670 s each on 16 vCPUs (AMD EPYC, Intel Xeon)."]}